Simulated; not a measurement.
{"formula": "KAmNb6Cl18", "space_group": "R3", "property": "relaxed structure and formation energy", "method": {"name": "r²SCAN+rVV10", "program": "dft", "known_error": "On compounds of Pa to Cm in our tests, with or without rVV10, it missed over 50 measured formation enthalpies by 0.07 to 0.08 eV per atom and 147 volumes by 2.2% on average."}, "notes": ["DFT took every step of the relaxation. No distortion of lower symmetry was looked for, except any that an order of spins or orbitals brings, so the crystal may be unstable against one.", "The values with spin–orbit coupling rest on a further run, with no atom moved and the spins started along c. All the others leave it out. With Pa to Cm we haven't tested the coupling's effect on the formation energy against measurement, and it can differ much between functionals and between programs.", "The hull is built from a list of measured and predicted phases of these elements, in the same method. Most of those were relaxed by a learned potential and then loosely by DFT, which in a few left the potential's cell as it was.", "In our tests the cohesive energies of 22 transition metals missed by 0.4 eV per atom on average, and a compound carries its elements' errors in proportion.", "In our tests the cohesive energies of Th to Cm missed by up to 1 eV per atom.", "The density takes Am's mass number as 243.", "The states at the Fermi level are averaged over about 0.1 eV.", "A label such as Nb1 counts that element's sites, in the structure's order.", "Our list of phases has no other structure of this formula, so none was compared.", "Nearly all the compounds of Am from which the hull is built are copies of like elements' compounds, so a missing competing phase is likelier than usual.", "A partly filled 5f shell has several states in r²SCAN, and a calculation can end in one that is up to 0.1 eV per atom above the lowest, with another gap and another ranking of the magnetic orders. In our tests, r²SCAN's volumes for metals with moments on americium ran from 4 to 15% too large. In our tests against measurement, r²SCAN bound trivalent americium too weakly, by about 0.8 eV for each Am atom, and tetravalent by 0.4. So it can make americium divalent where it really isn't.", "The moments on americium are the spins alone, without the orbital moment. In trivalent americium, the usual kind, the orbital moment cancels the spin, so americium may really have no moment.", "Americium has no stable isotope, so this crystal is radioactive.", "Without a U, r²SCAN+rVV10 can turn an insulating oxide or halide with moments into a metal.", "r²SCAN+rVV10 can give a metal moments that are too large, or that the real one lacks, and can choose the wrong order."], "caution": "Some of these results are doubtful; see the notes after them.", "values": {"formation_energy_eV_per_atom": -1.804, "energy_above_hull_meV_per_atom": 6, "cohesive_energy_eV_per_atom": 4.41, "band_gap_eV": 0.0, "states_at_fermi_level_per_eV_per_atom": 0.45, "unenhanced_sommerfeld_coefficient_mJ_per_K2_per_mol_of_atoms": 1.07, "density_g_per_cm3": 3.87, "volume_Å3_per_atom": 24.41, "magnetic_order": "ferromagnetic", "kind_of_order_is_decided_in_this_method": false, "net_moment_μB_per_formula_unit": 6.67, "formation_energy_with_spin_orbit_eV_per_atom": -1.805, "band_gap_with_spin_orbit_eV": 0.0, "states_at_fermi_level_with_spin_orbit_per_eV_per_atom": 0.46, "dimensions_of_bonding": 3, "is_polar": true, "nearest_neighbours_Å": {"Nb–Cl": 2.44, "Am–Cl": 2.74, "K–Cl": 3.32}, "neighbours": {"K": "12 Cl at 3.32 to 3.57 Å [KCl₁₂ anticuboctahedron]", "Am": "6 Cl (3 at 2.74 and 3 at 2.80 Å) [AmCl₆ octahedron]", "Nb1 and Nb2": "5 Cl at 2.44 to 2.64 Å and 4 Nb at 2.92 to 2.93 Å", "Cl1": "1 Nb at 2.61 Å and 1 Am at 2.74 Å", "Cl2, Cl5 and Cl6": "2 Nb at 2.45 to 2.46 Å (73° apart) and 1 K at 3.45 to 3.57 Å", "Cl3": "2 Nb at 2.44 Å (73° apart)", "Cl4": "1 Nb at 2.64 Å, 1 Am at 2.80 Å and 1 K at 3.32 Å"}, "lowest_mixture_of_other_formulas": [{"formula": "K2AmNb6Cl18", "space_group": "R-3", "share_of_atoms": 0.519, "formation_energy_eV_per_atom": -1.846, "structure_is_by_analogy": true}, {"formula": "Nb3Cl8", "space_group": "P-3m1", "share_of_atoms": 0.388, "formation_energy_eV_per_atom": -1.655, "structure_is_from": "the Materials Project"}, {"formula": "Am6Cl13", "space_group": "C2/c", "share_of_atoms": 0.061, "formation_energy_eV_per_atom": -2.594, "structure_is_by_analogy": true}, {"formula": "Nb3Cl7", "space_group": "Cmce", "share_of_atoms": 0.032, "formation_energy_eV_per_atom": -1.604, "structure_is_from": "the Materials Project"}], "energy_above_that_mixture_meV_per_atom": 6}, "structure": {"cell": {"a": 9.27, "c": 25.586}, "sites": [["K", "3a", 0, 0, 0.0019], ["Am", "3a", 0, 0, 0.28], ["Nb", "9b", 0.0338, 0.1969, 0.828], ["Nb", "9b", 0.1714, 0.7016, 0.4015], ["Cl", "9b", 0.0396, 0.2629, 0.2201], ["Cl", "9b", 0.0404, 0.2302, 0.6715], ["Cl", "9b", 0.0637, 0.2455, 0.4483], ["Cl", "9b", 0.1115, 0.7111, 0.0093], ["Cl", "9b", 0.1513, 0.7292, 0.7811], ["Cl", "9b", 0.143, 0.7067, 0.5579]], "relaxed_in": "r²SCAN+rVV10", "before_relaxation": {"source": "a guess, made by putting other elements into another crystal's structure, with its cell estimated from like compounds, by learned potentials and a fit to DFT's volumes", "space_group": "R3", "cell": {"a": 9.454, "c": 25.953}, "sites": [["K", "3a", 0, 0, 0], ["Am", "3a", 0, 0, 0.2805], ["Nb", "9b", 0.0378, 0.1955, 0.8276], ["Nb", "9b", 0.1762, 0.7051, 0.402], ["Cl", "9b", 0.0243, 0.2516, 0.2192], ["Cl", "9b", 0.0441, 0.2291, 0.6728], ["Cl", "9b", 0.0607, 0.2539, 0.448], ["Cl", "9b", 0.1066, 0.6991, 0.01], ["Cl", "9b", 0.1404, 0.7264, 0.7813], ["Cl", "9b", 0.1488, 0.7116, 0.5568]]}}, "notes_on_the_results": {"notes": ["Through its 6 Cl, Am shares corners with 6 Nb. Through its 5 Cl, each Nb shares corners with 1 Am and 4 Nb (Nb–Cl–Nb 73°). That count leaves out K.", "The formation energy is relative to bcc K, double hcp Am (antiferromagnetic in r²SCAN+rVV10, unlike the real metal), bcc Nb and Cl₂ molecules.", "The relaxed crystal is itself among the listed phases, one built by analogy with a form of KGdNb₆Cl₁₈.", "The magnetic order is undecided, since the lowest states are too close to rank with confidence.", "Its Fermi level lies about 0.1 eV above a gap of about 0.3 eV, with 2 electrons between them for every 26 atoms, and less than 0.1 eV below a gap of about 1.0 eV, with 1 hole between them for every 26 atoms. DFT can miss strong correlation in the 5f bands of americium, so the real states at the Fermi level may be quite different."]}, "run_times": {"relaxation_and_ground_state": ["r²SCAN+rVV10 single point, 20 runs (spin-polarised): from 46 s (26 atoms, 16 k-points) to 37 min (104 atoms, 16 k-points, light settings) on 16 vCPUs, summing to 2.4 h.", "r²SCAN+rVV10 single point (52 atoms, 128 k-points, spin-polarised): 74 min on 32 vCPUs (Intel Xeon).", "r²SCAN+rVV10 relaxation, 3 runs (26 atoms, spin-polarised): from 4.1 min (162 k-points, 2 steps) to 30 min (256 k-points, 5 steps) on 16 vCPUs, summing to 55 min.", "r²SCAN+rVV10 relaxation (52 atoms, 128 k-points, spin-polarised, 5 steps): 2.2 h on 32 vCPUs (AMD EPYC).", "r²SCAN+rVV10 relaxation, with its SCF unconverged (52 atoms, 128 k-points, spin-polarised): 36 min on 32 vCPUs (AMD EPYC).", "r²SCAN+rVV10 relaxation, out of memory (52 atoms, 128 k-points, spin-polarised): 8 s on 32 vCPUs (Intel Xeon).", "r²SCAN+rVV10 single point, with its SCF unconverged, 2 runs (104 atoms, 64 k-points, spin-polarised): 2.0 to 5.4 h each on 32 vCPUs.", "r²SCAN+rVV10 single point, out of memory (104 atoms, 64 k-points, spin-polarised): 4 s on 32 vCPUs (Intel Xeon).", "r²SCAN+rVV10 single point with band energies, 2 runs (26 atoms, 256 k-points, spin-polarised): 7.0 min (bands at 27 k-points) and 8.6 min (bands at 80 k-points) on 16 vCPUs (AMD EPYC).", "r²SCAN+rVV10 single point with density of states (26 atoms, 50 k-points, 400-point k-mesh for the density of states, spin-polarised): 3.4 min on 16 vCPUs (AMD EPYC).", "r²SCAN+rVV10+SOC single point with density of states (26 atoms, 50 k-points, 400-point k-mesh for the density of states): 24 min on 16 vCPUs (AMD EPYC).", "Together these used 430 vCPU-hours."]}}